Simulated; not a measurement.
{"formula": "Rb2BaPa2O7", "space_group": "I4/mmm", "property": "relaxed structure and formation energy", "method": {"name": "r²SCAN", "program": "dft", "known_error": "On compounds of Pa to Cm in our tests, with or without rVV10, it missed over 50 measured formation enthalpies by 0.07 to 0.08 eV per atom and 147 volumes by 2.2% on average. Its competing phases and elements may have used any of our builds. Put on one zero, their energies agreed within 0.13 meV per atom in nine of ten, but about one magnetic run in fifty ended in another state."}, "notes": ["A learned potential took the relaxation's first steps, and DFT finished it. No distortion of lower symmetry was looked for, except any that an order of spins or orbitals brings, so the crystal may be unstable against one.", "The values with spin–orbit coupling rest on a further run, with no atom moved. All the others leave it out. With Pa to Cm we haven't tested the coupling's effect on the formation energy against measurement, and it can differ much between functionals and between programs.", "The hull is built from a list of measured and predicted phases of these elements, in the same method. Most of those were relaxed by a learned potential and then loosely by DFT, which in a few left the potential's cell as it was.", "In our tests the cohesive energies of Th to Cm missed by up to 1 eV per atom.", "A label such as O1 counts that element's sites, in the structure's order.", "The formation energy is relative to bcc Rb, bcc Ba, tetragonal Pa and O₂ molecules.", "Our list of phases has no other structure of this formula, so none was compared.", "Few compounds of Pa have been made, so a missing competing phase is likelier than usual.", "Protactinium has no stable isotope, so this crystal is radioactive.", "Where empty 5f levels set the gap, that in r²SCAN can be far narrower than a hybrid functional's, and we haven't tested it against measurement.", "With spin–orbit coupling a gap in r²SCAN is usually too narrow, so it needn't be nearer the real one than the gap without."], "structure": {"cell": {"a": 4.419, "c": 23.03}, "sites": [["Rb", "4e", 0, 0, 0.1938], ["Ba", "2a", 0, 0, 0], ["Pa", "4e", 0, 0, 0.4035], ["O", "2b", 0, 0, 0.5], ["O", "4e", 0, 0, 0.3162], ["O", "8g", 0, 0.5, 0.0858]], "relaxed_in": "r²SCAN", "before_relaxation": {"source": "a calculated one from the Alexandria database", "space_group": "I4/mmm", "cell": {"a": 4.448, "c": 23.299}, "sites": [["Rb", "4e", 0, 0, 0.1942], ["Ba", "2a", 0, 0, 0], ["Pa", "4e", 0, 0, 0.4041], ["O", "2b", 0, 0, 0.5], ["O", "4e", 0, 0, 0.3171], ["O", "8g", 0, 0.5, 0.0859]]}}, "values": {"formation_energy_eV_per_atom": -3.297, "energy_above_hull_meV_per_atom": 0, "cohesive_energy_eV_per_atom": 6.31, "band_gap_eV": 3.48, "gap_is_direct": true, "least_direct_gap_eV": 3.48, "density_g_per_cm3": 6.52, "volume_Å3_per_atom": 18.74, "magnetic_order": "none", "formation_energy_with_spin_orbit_eV_per_atom": -3.314, "band_gap_with_spin_orbit_eV": 3.03, "least_direct_gap_with_spin_orbit_eV": 3.07, "dimensions_of_bonding": 3, "is_polar": false, "nearest_neighbours_Å": {"Pa–O": 2.01, "Rb–O": 2.82, "Ba–O": 2.96}, "neighbours": {"Rb": "9 O (1 at 2.82, 4 at 3.13 and 4 at 3.33 Å)", "Ba": "12 O (8 at 2.96 and 4 at 3.12 Å) [BaO₁₂ cuboctahedron]", "Pa": "6 O (1 at 2.01 and 5 at 2.22 Å) [PaO₆ octahedron, uneven bonds, angles 84 to 96°]", "O1": "2 Pa at 2.22 Å (180° apart) and 4 Ba at 3.12 Å", "O2": "1 Pa at 2.01 Å and 5 Rb (1 at 2.82 and 4 at 3.13 Å)", "O3": "2 Pa at 2.22 Å (167° apart), 2 Ba at 2.96 Å and 2 Rb at 3.33 Å"}, "shortest_distances_of_other_pairs_Å": {"Ba–Pa": 3.83, "Rb–Pa": 3.85}, "lowest_mixture_of_other_formulas": [{"formula": "RbBaPaO4", "space_group": "I4mm", "share_of_atoms": 0.583, "formation_energy_eV_per_atom": -3.228, "structure_is_from": "Alexandria"}, {"formula": "RbPaO3", "space_group": "Pm-3m", "share_of_atoms": 0.417, "formation_energy_eV_per_atom": -3.357, "structure_is_from": "the Materials Project"}], "energy_above_that_mixture_meV_per_atom": -16}, "notes_on_the_results": {"notes": ["Through its 12 O, Ba shares faces with 4 Ba and 8 Pa, and corners with 4 Ba. Through its 6 O, Pa shares faces with 4 Ba, and corners with 5 Pa (Pa–O–Pa 167 to 180°). That count leaves out Rb.", "The relaxed crystal is itself among the listed phases, one from Alexandria.", "No moments survive from a start with parallel spins.", "The band gap is direct, at the zone-boundary point k = (0, 0, 1). The conduction bands are as low at Γ, to within 0.01 eV. Here k is in the reciprocal axes of the conventional cell."]}, "run_times": {"relaxation_and_ground_state": ["The learned potential PET-MAD, first guess at the structure, which DFT may not use (12 atoms): 8 s on 4 vCPUs (Intel Xeon).", "r²SCAN single point, 3 runs (12 atoms): from 6 s (49 k-points, spin-polarised) to 9 s (243 k-points) on 4 vCPUs (AMD EPYC), summing to 21 s.", "r²SCAN relaxation (12 atoms, 49 k-points, 7 steps): 11 s on 4 vCPUs (AMD EPYC).", "r²SCAN single point with band energies, 2 runs (12 atoms, 49 k-points): 6 s (bands at 7 k-points) and 8 s (bands at 47 k-points) on 4 vCPUs (AMD EPYC).", "r²SCAN+SOC single point with band energies (12 atoms, 25 k-points, bands at 7 k-points): 11 s on 4 vCPUs (AMD EPYC).", "r²SCAN+SOC single point with band energies (12 atoms, 25 k-points, with a search for the band edges over many further k-points): 11 s on 16 vCPUs (AMD EPYC).", "Together these used 7.3 vCPU-minutes."]}}